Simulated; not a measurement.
{"series": "HfO2 with 3 X on cation sites and 3 V on cation sites, in a cell of 32 formula units, stress-free", "what_changes": "the element X", "about": "These values are gathered from the members' own records, and the series may have further members that aren't given here. A pair of members is compared in the methods that have both. The methods disagree on it if two put it in opposite orders, each by more than any stated margin, and it's otherwise too close to tell if one is within that margin. Signs are counted likewise. A percentage is null where the mean size is within the margin. Agreement between methods doesn't show that they're right.", "quantities": [{"quantity": "the monoclinic (P2₁/c) phase's energy over the polar phase's, in meV per formula unit", "methods_and_checks": ["DFT, from structures that the learned potential PET-MAD proposed. Each semilocal functional has its own relaxations, and any other method is a single point on those of r²SCAN+rVV10. The nearest checks against measurements follow, for r²SCAN+rVV10. The tetragonal phase's energy over the monoclinic's at 0 K, against the heats of that change in hot HfO2 and ZrO2: 28% too high on 2 values (mark 30%); the change is 98% off. This missed our marks. Whether the dopants with which one lab found a high remanent polarisation (Y, La, Sr, Ba, Nd, Sm and Er) favour polar over monoclinic HfO2, at 6.25%, more than those with a low one (Al, Ga, In, Mg, Co and Ni): 42 of 42 pairs go the right way. This met our marks. The order within either group wasn't tested. Which way HfO2's phases move with more Y, Sr, Ba, Mg or Ce, against experiment: 5 of 6 go the right way. This met our marks. The wrong one is Mg's."], "members": [{"member": "Al", "note": "The polar phase isn't kept in r²SCAN.", "r²SCAN+rVV10": -51.8, "PBEsol": -60.7, "LDA": -50.5, "HSE06": -73.5}, {"member": "Ga", "r²SCAN+rVV10": -39.6, "r²SCAN": -52.2, "PBEsol": -50.0, "LDA": -39.1, "HSE06": -61.5}, {"member": "Sc", "r²SCAN+rVV10": -33.1, "r²SCAN": -46.9, "PBEsol": -46.9, "LDA": -40.1, "HSE06": -54.6}, {"member": "Y", "r²SCAN+rVV10": -14.6, "r²SCAN": -25.7, "PBEsol": -30.6, "LDA": -21.5, "HSE06": -33.1}, {"member": "La", "note": "The polar phase isn't kept in r²SCAN. Its own record lists a doubt. The cell that is listed as the polar phase is strongly distorted, and lies 25% of the way to the tetragonal phase.", "PBEsol": -2.1, "LDA": 5.2, "HSE06": 0.4}]}, {"quantity": "the tetragonal (P4₂/nmc) phase's energy over the polar phase's, in meV per formula unit", "methods_and_checks": ["DFT, from structures that the learned potential PET-MAD proposed. Each semilocal functional has its own relaxations, and any other method is a single point on those of r²SCAN+rVV10. The nearest checks against measurements follow, for r²SCAN+rVV10. The tetragonal phase's energy over the monoclinic's at 0 K, against the heats of that change in hot HfO2 and ZrO2: 28% too high on 2 values (mark 30%); the change is 98% off. This missed our marks. Whether the dopants with which one lab found a high remanent polarisation (Y, La, Sr, Ba, Nd, Sm and Er) favour polar over monoclinic HfO2, at 6.25%, more than those with a low one (Al, Ga, In, Mg, Co and Ni): 42 of 42 pairs go the right way. This met our marks. The order within either group wasn't tested. Which way HfO2's phases move with more Y, Sr, Ba, Mg or Ce, against experiment: 5 of 6 go the right way. This met our marks. The wrong one is Mg's."], "members": [{"member": "Al", "note": "The polar phase isn't kept in r²SCAN. Its own record lists a doubt. The cell that is listed as tetragonal is so only on average. It has distorted with the cell's own period, and only 31% of the Hf and Zr that could have eight bonds keep them. An undistorted tetragonal phase would lie higher.", "r²SCAN+rVV10": -38.4, "PBEsol": -34.6, "LDA": -31.3, "HSE06": -49.8}, {"member": "Ga", "note": "Its own record lists a doubt. The cell that is listed as tetragonal is so only on average. It has distorted with the cell's own period, and only 35% of the Hf and Zr that could have eight bonds keep them. An undistorted tetragonal phase would lie higher.", "r²SCAN+rVV10": -29.1, "r²SCAN": -32.3, "PBEsol": -27.9, "LDA": -24.3, "HSE06": -40.6}, {"member": "Sc", "note": "Its own record lists a doubt. The cell that is listed as tetragonal is so only on average. It has distorted with the cell's own period, and only 58% of the Hf and Zr that could have eight bonds keep them. An undistorted tetragonal phase would lie higher.", "r²SCAN+rVV10": -4.6, "r²SCAN": -4.6, "PBEsol": -1.1, "LDA": -0.8, "HSE06": -14.8}, {"member": "Y", "r²SCAN+rVV10": -19.6, "r²SCAN": -14.5, "PBEsol": -16.0, "LDA": -20.4, "HSE06": -20.5}, {"member": "La", "note": "The polar phase isn't kept in r²SCAN. Its own record lists a doubt. The cell that is listed as the polar phase is strongly distorted, and lies 25% of the way to the tetragonal phase. The cell that is listed as tetragonal is so only on average. It has distorted with the cell's own period, and only 62% of the Hf and Zr that could have eight bonds keep them. An undistorted tetragonal phase would lie higher.", "PBEsol": -22.7, "LDA": -30.5, "HSE06": -22.3}]}, {"quantity": "the polar phase's gap, in eV", "methods_and_checks": ["DFT, from structures that the learned potential PET-MAD proposed. Each semilocal functional has its own relaxations, and any other method is a single point on those of r²SCAN+rVV10. The gap counts a defect's level. The nearest checks against measurements follow. The HSE06 gap, against a film of Hf0.5Zr0.5O2: 6% too high on 1 value (mark 10%). This met our marks."], "members": [{"member": "Al", "note": "The polar phase isn't kept in r²SCAN.", "r²SCAN+rVV10": 1.98, "PBEsol": 1.75, "LDA": 1.63, "HSE06": 3.12}, {"member": "Ga", "r²SCAN+rVV10": 2.03, "r²SCAN": 2.18, "PBEsol": 1.83, "LDA": 1.68, "HSE06": 3.17}, {"member": "Sc", "r²SCAN+rVV10": 1.86, "r²SCAN": 1.9, "PBEsol": 1.67, "LDA": 1.63, "HSE06": 2.98}, {"member": "Y", "r²SCAN+rVV10": 2.21, "r²SCAN": 2.33, "PBEsol": 1.92, "LDA": 1.72, "HSE06": 3.38}, {"member": "La", "note": "The polar phase isn't kept in r²SCAN. Its own record lists a doubt. The cell that is listed as the polar phase is strongly distorted, and lies 25% of the way to the tetragonal phase.", "r²SCAN+rVV10": 2.28, "PBEsol": 2.01, "LDA": 1.75, "HSE06": 3.45}], "agreement": {"margin": 0.03, "all methods": {"on_each_member's_sign": {"agree": 5, "disagree": 0}, "on_each_pair's_order": {"agree": 8, "disagree": 0, "too_close_to_tell": 2}}, "PBEsol against r²SCAN+rVV10": {"on_each_member's_sign": {"agree": 5, "disagree": 0}, "on_each_pair's_order": {"agree": 10, "disagree": 0}, "mean_difference": -0.236, "mean_absolute_difference_as_percent_of_the_mean_size": 11.4, "mean_absolute_difference_in_changes_between_members_as_percent_of_their_mean_size": 25.2}, "LDA against r²SCAN+rVV10": {"on_each_member's_sign": {"agree": 5, "disagree": 0}, "on_each_pair's_order": {"agree": 8, "disagree": 0, "too_close_to_tell": 2}, "mean_difference": -0.39, "mean_absolute_difference_as_percent_of_the_mean_size": 18.8, "mean_absolute_difference_in_changes_between_members_as_percent_of_their_mean_size": 69.2}, "HSE06 against r²SCAN+rVV10": {"on_each_member's_sign": {"agree": 5, "disagree": 0}, "on_each_pair's_order": {"agree": 10, "disagree": 0}, "mean_difference": 1.15, "mean_absolute_difference_as_percent_of_the_mean_size": 55.4, "mean_absolute_difference_in_changes_between_members_as_percent_of_their_mean_size": 12.1}, "r²SCAN against r²SCAN+rVV10": {"on_each_member's_sign": {"agree": 3, "disagree": 0}, "on_each_pair's_order": {"agree": 3, "disagree": 0}, "mean_difference": 0.103, "mean_absolute_difference_as_percent_of_the_mean_size": 5.1, "mean_absolute_difference_in_changes_between_members_as_percent_of_their_mean_size": 31.4}}}, {"quantity": "the barrier to uniform reversal by the tetragonal structure, in meV per formula unit", "methods_and_checks": ["DFT, from structures that the learned potential PET-MAD proposed. Each semilocal functional has its own relaxations, and any other method is a single point on those of r²SCAN+rVV10. A barrier is its top over the starting state, so it leaves out the larger climb from any lower structure on the way. Barriers have no measured values. The nearest checks against measurements follow, for r²SCAN+rVV10. The steepest slope of a uniform reversal's energy against its polarisation, on the route where it's least, against the coercive fields along c of (111) HfO2 films with Ce, Y or Zr: 7.7 times as large on 5 values (mark 50%). This missed our marks. Films switch by nuclei and moving walls."], "members": [{"member": "Al", "note": "No value, as the reversed state relaxed to a structure nearer to the Pbcn phase."}, {"member": "Ga", "note": "No value, as the reversed state relaxed to a structure nearer to the tetragonal phase."}, {"member": "Sc", "r²SCAN+rVV10": 54.2, "r²SCAN": 55.3, "PBEsol": 54.8, "LDA": 53.9, "HSE06": 49.0}, {"member": "Y", "r²SCAN+rVV10": 45.1, "r²SCAN": 51.3, "PBEsol": 42.9, "LDA": 44.1, "HSE06": 47.8}, {"member": "La", "note": "No value, for a reason that its own record gives."}], "agreement": {"margin": 2.0, "all methods": {"on_each_member's_sign": {"agree": 2, "disagree": 0}, "on_each_pair's_order": {"agree": 0, "disagree": 0, "too_close_to_tell": 1}}, "r²SCAN against r²SCAN+rVV10": {"on_each_member's_sign": {"agree": 2, "disagree": 0}, "on_each_pair's_order": {"agree": 1, "disagree": 0}, "mean_difference": 3.65, "mean_absolute_difference_as_percent_of_the_mean_size": 7.4, "mean_absolute_difference_in_changes_between_members_as_percent_of_their_mean_size": 56.0}, "PBEsol against r²SCAN+rVV10": {"on_each_member's_sign": {"agree": 2, "disagree": 0}, "on_each_pair's_order": {"agree": 1, "disagree": 0}, "mean_difference": -0.8, "mean_absolute_difference_as_percent_of_the_mean_size": 2.8, "mean_absolute_difference_in_changes_between_members_as_percent_of_their_mean_size": 30.8}, "LDA against r²SCAN+rVV10": {"on_each_member's_sign": {"agree": 2, "disagree": 0}, "on_each_pair's_order": {"agree": 1, "disagree": 0}, "mean_difference": -0.65, "mean_absolute_difference_as_percent_of_the_mean_size": 1.3, "mean_absolute_difference_in_changes_between_members_as_percent_of_their_mean_size": 7.7}, "HSE06 against r²SCAN+rVV10": {"on_each_member's_sign": {"agree": 2, "disagree": 0}, "on_each_pair's_order": {"agree": 0, "disagree": 0, "too_close_to_tell": 1}, "mean_difference": -1.25, "mean_absolute_difference_as_percent_of_the_mean_size": 8.0, "mean_absolute_difference_in_changes_between_members_as_percent_of_their_mean_size": 86.8}}}, {"quantity": "the barrier to uniform reversal across the cation planes, in meV per formula unit", "methods_and_checks": ["DFT, from structures that the learned potential PET-MAD proposed. Each semilocal functional has its own relaxations, and any other method is a single point on those of r²SCAN+rVV10. A barrier is its top over the starting state, so it leaves out the larger climb from any lower structure on the way. Barriers have no measured values. The nearest checks against measurements follow, for r²SCAN+rVV10. The steepest slope of a uniform reversal's energy against its polarisation, on the route where it's least, against the coercive fields along c of (111) HfO2 films with Ce, Y or Zr: 7.7 times as large on 5 values (mark 50%). This missed our marks. Films switch by nuclei and moving walls."], "members": [{"member": "Al", "note": "No value, as the reversed state relaxed to a structure nearer to the Pbcn phase."}, {"member": "Ga", "note": "No value, as the reversed state relaxed to a structure nearer to the tetragonal phase."}, {"member": "Sc", "r²SCAN+rVV10": 125.6, "r²SCAN": 143.6, "PBEsol": 126.1, "LDA": 114.7, "HSE06": 161.6}, {"member": "Y", "r²SCAN+rVV10": 120.4, "r²SCAN": 140.9, "PBEsol": 119.8, "LDA": 108.2, "HSE06": 159.7}, {"member": "La", "note": "The polar phase isn't kept in r²SCAN. Its own record lists a doubt. The cell that is listed as the polar phase is strongly distorted, and lies 25% of the way to the tetragonal phase.", "PBEsol": 123.2, "LDA": 115.7, "HSE06": 165.3}]}, {"quantity": "the barrier on the lowest free path found, in meV per formula unit", "methods_and_checks": ["DFT, from structures that the learned potential PET-MAD proposed. Each semilocal functional has its own relaxations, and any other method is a single point on those of r²SCAN+rVV10. A barrier is its top over the starting state, so it leaves out the larger climb from any lower structure on the way. On a free path the rows of atoms needn't reverse in step, so its barrier depends on the cell's size. The main method is r²SCAN+rVV10. The other methods have only the saddle that is highest in the main one. Barriers have no measured values. The nearest checks against measurements follow, for r²SCAN+rVV10. The steepest slope of a uniform reversal's energy against its polarisation, on the route where it's least, against the coercive fields along c of (111) HfO2 films with Ce, Y or Zr: 7.7 times as large on 5 values (mark 50%). This missed our marks. Films switch by nuclei and moving walls."], "members": [{"member": "Al", "note": "No value, for a reason that its own record gives."}, {"member": "Ga", "note": "No value, for a reason that its own record gives."}, {"member": "Sc", "note": "Not every route had a reversed state to search towards. Its own record lists a doubt. On the free path HSE06 has only a point at the r²SCAN+rVV10 top, and is much lower there. Its own top may lie elsewhere on that path and be higher.", "r²SCAN+rVV10": 26.7, "r²SCAN": 23.5, "PBEsol": 27.3, "LDA": 30.1, "HSE06": 16.2}, {"member": "Y", "note": "Its own record lists a doubt. In PET-MAD the free path passes through a structure 25 meV per formula unit below both polar states. The barrier that is given counts from the start, and the climb out of that structure is larger.", "r²SCAN": 21.3, "PBEsol": 22.6, "LDA": 26.2, "HSE06": 17.9}, {"member": "La", "note": "The polar phase isn't kept in r²SCAN. Its own record lists a doubt. The cell that is listed as the polar phase is strongly distorted, and lies 25% of the way to the tetragonal phase. In PET-MAD the free path passes through a structure 29 meV per formula unit below both polar states. The barrier that is given counts from the start, and the climb out of that structure is larger.", "PBEsol": 24.7, "LDA": 26.9, "HSE06": 23.5}]}, {"quantity": "the polarisation that reverses by the tetragonal structure, in μC/cm²", "methods_and_checks": ["DFT, from structures that the learned potential PET-MAD proposed. Each semilocal functional has its own relaxations, and any other method is a single point on those of r²SCAN+rVV10. The nearest checks against measurements follow, for r²SCAN+rVV10. The polarisation by the tetragonal route, against spontaneous ones inferred from Y-doped HfO2 films: 12% off on 3 values (mark 20%). This met our marks. That polarisation, against √3 times the remanent one of (111) HfO2 films with Ce, Y or Zr: 2.1 times as large on 5 values (mark 20%); the changes are 46% off; 2 of 2 go the right way. This missed our marks. A remanent value counts only the part of a film that is polar and switches."], "members": [{"member": "Al", "note": "No value, as the reversed state relaxed to a structure nearer to the Pbcn phase."}, {"member": "Ga", "note": "No value, as the reversed state relaxed to a structure nearer to the tetragonal phase."}, {"member": "Sc", "r²SCAN+rVV10": 45.3, "r²SCAN": 42.9, "PBEsol": 45.9, "LDA": 49.4}, {"member": "Y", "r²SCAN+rVV10": 40.3, "r²SCAN": 35.6, "PBEsol": 41.7, "LDA": 46.7}, {"member": "La", "note": "The polar phase isn't kept in r²SCAN. Its own record lists a doubt. The cell that is listed as the polar phase is strongly distorted, and lies 25% of the way to the tetragonal phase.", "PBEsol": 35.4, "LDA": 41.7}]}, {"quantity": "the polarisation that reverses across the cation planes, in μC/cm²", "methods_and_checks": ["DFT, from structures that the learned potential PET-MAD proposed. Each semilocal functional has its own relaxations, and any other method is a single point on those of r²SCAN+rVV10. The nearest checks against measurements follow, for r²SCAN+rVV10. The polarisation by the tetragonal route, against spontaneous ones inferred from Y-doped HfO2 films: 12% off on 3 values (mark 20%). This met our marks. That polarisation, against √3 times the remanent one of (111) HfO2 films with Ce, Y or Zr: 2.1 times as large on 5 values (mark 20%); the changes are 46% off; 2 of 2 go the right way. This missed our marks. A remanent value counts only the part of a film that is polar and switches."], "members": [{"member": "Al", "note": "No value, as the reversed state relaxed to a structure nearer to the Pbcn phase."}, {"member": "Ga", "note": "No value, as the reversed state relaxed to a structure nearer to the tetragonal phase."}, {"member": "Sc", "r²SCAN+rVV10": 77.0, "r²SCAN": 78.6, "PBEsol": 76.6, "LDA": 75.7}, {"member": "Y", "r²SCAN+rVV10": 80.2, "r²SCAN": 83.6, "PBEsol": 79.1, "LDA": 76.8}, {"member": "La", "note": "The polar phase isn't kept in r²SCAN. Its own record lists a doubt. The cell that is listed as the polar phase is strongly distorted, and lies 25% of the way to the tetragonal phase.", "PBEsol": 83.1, "LDA": 80.1}]}]}